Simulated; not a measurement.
{"formula": "C7H5N3O", "space_group": "P2_1/c", "property": "spin–orbit splittings at the band edges", "method": {"name": "r²SCAN with spin–orbit coupling", "program": "dft", "known_error": "In our tests on 11 semiconductors with no atom heavier than tellurium, r²SCAN's split-off energies were typically 5% under the measured ones (in Carrier and Wei, arXiv:cond-mat/0403409), while its gaps are usually too narrow, and its spin splittings have had only one test against measurement (Sakano et al., arXiv:1205.3005)."}, "notes": ["The bands, and so the gap, were made self-consistent with spin–orbit coupling, with no atom moved.", "The crystal has an inversion, which with time reversal keeps every level twofold, so no band's spins are split.", "Coordinates of k are in the reciprocal axes of the conventional cell.", "The remaining notes are on the crystal's structure and ground state.", "The gap in r²SCAN+rVV10 is typically 20 to 30% too narrow, by our tests."], "structure": {"cell": {"a": 3.611, "b": 13.691, "c": 12.813, "beta": 90.46}, "sites": [["C", "4e", 0.0491, 0.1466, 0.3857], ["C", "4e", 0.0505, 0.6656, 0.5503], ["C", "4e", 0.1033, 0.2362, 0.0138], ["C", "4e", 0.1075, 0.7122, 0.1836], ["C", "4e", 0.1596, 0.6911, 0.6515], ["C", "4e", 0.3265, 0.6179, 0.7206], ["C", "4e", 0.3931, 0.5219, 0.6815], ["H", "4e", 0.0941, 0.0711, 0.3637], ["H", "4e", 0.0864, 0.5923, 0.5204], ["H", "4e", 0.1948, 0.2185, 0.0922], ["H", "4e", 0.1919, 0.6882, 0.2606], ["H", "4e", 0.3136, 0.1078, 0.5608], ["O", "4e", 0.4211, 0.0699, 0.6295], ["N", "4e", 0.153, 0.1715, 0.4827], ["N", "4e", 0.4569, 0.0551, 0.149], ["N", "4e", 0.4276, 0.6418, 0.8149]], "relaxed_in": "r²SCAN+rVV10", "starting_structure": "a measured one from the Crystallography Open Database"}, "values": {"r²SCAN_gap_without_the_coupling_eV": 2.64, "r²SCAN_gap_with_the_coupling_eV": 2.64, "valence_top_at": "zone-boundary point k = (0.5, 0, 0)", "conduction_bottom_at": "zone-boundary point k = (0.5, 0, 0)", "valence_spin_splitting_meV": 0, "valence_spin_splitting_coefficient_α_eV_Å": 0, "conduction_spin_splitting_meV": 0, "conduction_spin_splitting_coefficient_α_eV_Å": 0}, "ground_state": {"method": "r²SCAN+rVV10", "program": "dft", "energy_above_hull_meV_per_atom": 379, "magnetic_order": "none"}, "notes_on_the_results": {"notes": ["Without the coupling, neither edge is a threefold level that lies clear of the other bands, so no split-off energy is given.", "The remaining notes are on the crystal's structure and ground state.", "Its volume ends 6% smaller than in the measured structure from which it began. The calculation leaves out thermal and zero-point expansion."]}, "run_times": {"this_property": ["r²SCAN single point, 2 runs (64 atoms): 6 s (20 k-points) and 11 s (64 k-points) on 16 vCPUs (AMD EPYC).", "r²SCAN single point with band energies, 3 runs (64 atoms, 20 k-points): from 12 s (bands at 57 k-points) to 26 s (bands at 15 k-points) on 16 vCPUs, summing to 53 s.", "r²SCAN+SOC single point with band energies (64 atoms, 20 k-points, with a search for the band edges over many further k-points): 58 s on 16 vCPUs (Intel Xeon).", "Together these used 34 vCPU-minutes."]}}